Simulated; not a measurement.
{"formula": "SrAgScSe3", "space_group": "P2_1/m", "property": "band gap", "method": {"name": "HSE06, without phonons or spin–orbit coupling, but for the values that name the coupling", "program": "dft", "known_error": "In our tests on 80 compounds of Cu or Ag, HSE06 missed the measured gap by 0.35 eV on average, and was usually too narrow."}, "notes": ["HSE06's band edges were sought on its k-mesh, at points where the ground state's bands lie at or near their edges, and where its own levels pointed to a narrower gap. So a place that symmetry doesn't fix is usually taken from those bands, and is only rough.", "Coordinates of k are in the reciprocal axes of the conventional cell."], "structure": {"cell": {"a": 8.125, "b": 4.069, "c": 9.232, "beta": 105.75}, "sites": [["Ag", "2e", 0.0919, 0.25, 0.089], ["Sr", "2e", 0.212, 0.25, 0.7521], ["Sc", "2e", 0.6774, 0.25, 0.6604], ["Se", "2e", 0.1021, 0.25, 0.3728], ["Se", "2e", 0.5551, 0.25, 0.3545], ["Se", "2e", 0.7231, 0.25, 0.9675]], "relaxed_in": "r²SCAN", "starting_structure": "a calculated one from the Alexandria database"}, "values": {"band_gap_eV": 1.43, "gap_type": "indirect", "valence_top_at": "Γ", "conduction_bottom_at": "zone-boundary point k = (0, 0, 0.5)", "least_direct_gap_eV": 1.55, "least_direct_gap_at": "near k = (0, 0, 0.25)", "band_gap_with_spin_orbit_eV": 1.4}, "ground_state": {"method": "r²SCAN", "program": "dft", "energy_above_hull_meV_per_atom": 18, "band_gap_eV": 0.91, "magnetic_order": "none"}, "notes_on_the_results": {"notes": ["The gap with spin–orbit coupling is HSE06's, less the 0.03 eV that the coupling takes from the gap in r²SCAN on this structure."]}, "run_times": {"this_property": ["HSE06 single point with band energies (12 atoms, 48 k-points, bands at 3 k-points): 44 s on 16 vCPUs (AMD EPYC).", "r²SCAN+SOC single point with band energies (12 atoms, 48 k-points, with a search for the band edges over many further k-points): 19 s on 16 vCPUs (AMD EPYC).", "Together these used 17 vCPU-minutes.", "Of these, the runs added for a study of the band edges with spin–orbit coupling (methods run: r²SCAN+SOC) used 5.1 vCPU-minutes.", "A calculation may also rest on runs that weren't added for it."]}}